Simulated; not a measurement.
{"formula": "KNdP4O12", "space_group": "P2_1", "property": "Bader charges", "method": {"name": "r²SCAN, with Bader's analysis of the density", "program": "our DFT code", "known_error": "In our tests on ten compounds of lanthanides with 4f in the core, our DFT code's charge on the lanthanide was 0.03 to 0.08 e higher than VASP's, and no other element's differed by more."}, "notes": ["Sites are numbered by element in the order of the structure's list, and are given only where an element's atoms differ by 0.05 e or more.", "A Bader charge is not an oxidation state: in a salt it's usually smaller, and in an alloy it also counts how the atoms share the space.", "Our own script averages the atoms' charges, and gives any maximum of the density on a bond between two like atoms of a non-metal or metalloid to those atoms.", "The remaining notes are on the crystal's structure and ground state.", "Nd is calculated as trivalent, with its 4f electrons held in the core, so their moment and levels are left out. Its PAW file is pslibrary's, regenerated with an added f projector that was set by agreement with VASP.", "The gap in r²SCAN is usually too narrow, but the 4f levels that are left out, above all Pr's and Tb's, can really lie inside a wide gap, and make the real one narrower still."], "values": {"mean_charges_e": {"K": 0.9, "Nd": 2.42, "P": 3.88, "O": -1.57}, "charges_of_unlike_sites_e": {"O1": -1.55, "O2": -1.61, "O3": -1.55, "O4": -1.55, "O5": -1.55, "O6": -1.61, "O7": -1.55, "O8": -1.61, "O9": -1.55, "O10": -1.55, "O11": -1.56, "O12": -1.62}, "mean_basin_volumes_Å3": {"K": 20.1, "Nd": 16.0, "P": 2.9, "O": 16.5}}, "structure": {"cell": {"a": 7.301, "b": 8.473, "c": 8.022, "beta": 91.95}, "sites": [["K", "2a", 0.2305, 0.0117, 0.2798], ["Nd", "2a", 0.2649, 0.6967, 0.7572], ["P", "2a", 0.0659, 0.0732, 0.901], ["P", "2a", 0.121, 0.4435, 0.3973], ["P", "2a", 0.3979, 0.2755, 0.8963], ["P", "2a", 0.501, 0.5486, 0.3803], ["O", "2a", 0.0365, 0.2896, 0.3501], ["O", "2a", 0.0424, 0.5793, 0.2753], ["O", "2a", 0.0648, 0.604, 0.9641], ["O", "2a", 0.1099, 0.501, 0.5716], ["O", "2a", 0.1841, 0.9316, 0.9258], ["O", "2a", 0.1871, 0.228, 0.874], ["O", "2a", 0.331, 0.9488, 0.6127], ["O", "2a", 0.3298, 0.4353, 0.3448], ["O", "2a", 0.4162, 0.4356, 0.823], ["O", "2a", 0.4622, 0.2458, 0.0718], ["O", "2a", 0.4696, 0.6499, 0.5285], ["O", "2a", 0.4914, 0.652, 0.2144]], "relaxed_in": "r²SCAN", "starting_structure": "a measured one from the Crystallography Open Database"}, "ground_state": {"method": "r²SCAN", "program": "our DFT code", "energy_above_hull_meV_per_atom": 0, "magnetic_order_without_4f_moments": "none"}, "run_times": {"this_property": ["Our DFT code, r²SCAN single point with Bader charges (36 atoms, 90 k-points): 55 s on 16 vCPUs (AMD EPYC)."]}}